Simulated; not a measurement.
{"formula": "CaVO2", "space_group": "R-3m", "property": "surface energy and band edges", "of": {"face": "(2 1 -3 4)", "termination": "CaVO2, with CaVO2 at 1.04 Å beneath it as cut"}, "method": {"name": "r²SCAN+U (U = 1 eV on V) on a slab, with HSE06 for the band edges that are marked so", "program": "dft", "known_error": "Magnets with a gap are untested, and on ten faces of other crystals ionisation energies were on average 0.8 eV too low in r²SCAN and 0.4 eV off in HSE06, and up to 1.7 and 1.1 too low. No slab in those tests had a U."}, "notes": ["The slab was started in the crystal's magnetic order, and no other was tried at the face.", "The band edges are the crystal's own, and leave out the face's states in the gap.", "The moments are sizes, for each element's outermost atoms, however deep those lie. Each is within a sphere whose radius is about 0.4 of its atom's shortest bond, so a change in that bond at the face changes the value by that alone.", "The cut breaks 13.2 Ca–O (2.32 to 2.34 Å) and 13.2 V–O (2.19 to 2.21 Å) bonds per nm², for the two new faces together.", "With a U, the d or f electrons at a face may have several states, and no other was sought.", "The slab is bare and stoichiometric. A learned potential (PET-OMat) chose its cut and starting positions, from which r²SCAN+U relaxed it, with its middle held. A reconstruction may have been missed.", "The remaining notes are on the crystal's structure and ground state.", "In our tests on oxides, the gap in r²SCAN with a U missed measured ones by 0.5 eV on average, and was about as often too wide as too narrow.", "r²SCAN+U can choose the wrong magnetic order, or give one to a crystal that really has none."], "caution": "The crystal's structure or ground state is in some doubt; see the notes after the results.", "structure": {"cell": {"a": 3.229, "c": 15.419}, "sites": [["Ca", "3a", 0, 0, 0], ["V", "3b", 0, 0, 0.5], ["O", "6c", 0, 0, 0.2422]], "relaxed_in": "r²SCAN+U (U = 1 eV on V)", "starting_structure": "a calculated one from the Open Quantum Materials Database", "slab": {"atoms": 80, "thickness_A": 20.4, "surface_cell": {"a": 5.46, "b": 8.54, "gamma": 77.1}}}, "values": {"surface_energy_J_per_m2": 1.53, "ionisation_energy_eV": 2.5, "electron_affinity_eV": -0.05, "ionisation_energy_hse06_eV": 2.79, "electron_affinity_hse06_eV": -0.57, "gap_at_face_eV": 0.86, "empty_surface_states_below_conduction_bottom_eV": 1.69, "tensile_surface_stress_averaged_over_directions_N_per_m": 1.2, "outer_atoms_move_out_from_slab_middle_A": {"O": -0.1, "Ca": 0.05, "V": -0.23}, "moment_within_spheres_of_topmost_atoms_μB": {"V": 1.99}, "their_moment_within_spheres_in_the_crystal_μB": {"V": 2.2}}, "ground_state": {"method": "r²SCAN+U", "program": "dft", "energy_above_hull_meV_per_atom": 26, "magnetic_order": "antiferromagnetic"}, "notes_on_the_results": {"notes": ["Another cut of this face gives 1.54 J/m².", "The remaining notes are on the crystal's structure and ground state.", "The lowest calculated mixture of competing phases rests on the fitted energy of V, with which that metal's compounds are usually off by 0.1 eV for each of its atoms, and seldom by over 0.3. Alloys and other metal-rich compounds of V are left out in r²SCAN+U, and one of them might lower the mixture.", "In rougher runs, whose k-points may differ, another magnetic order has nearly the lowest one's energy, and a gap in r²SCAN+U that is about 0.4 eV narrower.", "A non-collinear magnetic order, of which none was calculated, is likely to be lower.", "In its magnetic order, a distortion strains the crystal by up to 0.4% and shifts atoms by up to 0.03 Å, which is averaged out in the structure that is given."]}, "run_times": {"this_property": ["The learned potential PET-OMat, first guess at the structure, which DFT may not use (16 atoms): 7 s on 4 vCPUs (Intel Xeon).", "The learned potential PET-OMat, screening and relaxations of candidate slabs, 4 runs: from 33 s (at most 96 atoms, 1 face) to 82 s (at most 200 atoms, 2 faces) on 16 vCPUs, summing to 4.2 min.", "r²SCAN+U relaxation in a fixed cell, 8 runs (spin-polarised, cell with vacuum): from 24 s (48 atoms, 9 k-points, 6 steps) to 7.5 min (80 atoms, 15 k-points, 5 steps) on 16 vCPUs (AMD EPYC), summing to 19 min.", "r²SCAN+U single point, 13 runs (spin-polarised): from 26 s (48 atoms, 9 k-points, cell with vacuum) to 5.9 min (80 atoms, 24 k-points, cell with vacuum) on 16 vCPUs (AMD EPYC), summing to 22 min.", "r²SCAN+U single point, 2 runs (16 atoms, spin-polarised): 21 s (72 k-points) and 25 s (200 k-points) on 4 vCPUs (AMD EPYC).", "r²SCAN+U single point with band energies, 4 runs (spin-polarised, cell with vacuum): from 2.5 min (80 atoms, 25 k-points, bands at 20 k-points) to 11 min (80 atoms, 24 k-points, bands at 29 k-points) on 16 vCPUs (AMD EPYC), summing to 27 min.", "r²SCAN+U single point with band energies (16 atoms, 40 k-points, bands at 1 k-point, spin-polarised): 19 s on 4 vCPUs (AMD EPYC).", "HSE06 single point with band energies (16 atoms, 40 k-points, bands at 4 k-points, spin-polarised): 47 s on 16 vCPUs (Intel Xeon).", "HSE06 single point, 3 runs (48 atoms, spin-polarised, cell with vacuum): from 45 min (6 k-points) to 74 min (9 k-points) on 16 vCPUs (AMD EPYC), summing to 2.9 h.", "HSE06 single point (80 atoms, 4 k-points, spin-polarised, cell with vacuum): 2.2 h on 32 vCPUs (AMD EPYC).", "Together these used 136 vCPU-hours.", "These runs were for 4 cuts of its faces together."]}}